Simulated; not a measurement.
{"formula": "Sr2ZnUS5", "space_group": "Cmc2_1", "property": "electric field gradients and quadrupole couplings", "method": {"name": "r²SCAN", "program": "dft", "known_error": "In our tests on 74 crystals, none a known magnet or with a U, 83 quadrupole couplings lay typically 10% from the measured ones, but small ones can be far off, and in four salts with nearly degenerate d orbitals Fe's Mössbauer splittings were mostly 1.6 to 3 times too large."}, "notes": ["The gradients are for atoms at rest. Vzz is the tensor's principal value of largest size. A coupling is the size of eQVzz/h, for the isotope's tabulated quadrupole moment Q (Stone, IAEA, INDC(NDS)-0833, 2021). A site's number counts its element's sites in the structure's order.", "Spin–orbit coupling is left out, which can move the gradients at and beside U. In our tests it moved some heavy elements' by next to nothing, and Bi's in Bi₂Se₃ by over half.", "The gradients are those of the magnetic state, whose order, uneven filling of the orbitals or slight distortion can give a site a gradient or an asymmetry that the structure's symmetry forbids. Where it makes a site's atoms differ, the largest is given. An NQR line leaves out the hyperfine field of that order, which would split it.", "The remaining notes are on the crystal's structure and ground state.", "A partly filled 5f shell has several states in r²SCAN, and a calculation can end in one that is up to 0.1 eV per atom above the lowest, with another gap and another ranking of the magnetic orders.", "The ground state's moments on uranium are the spins alone, without the orbital moments that spin–orbit coupling brings. The real moments on uranium, and their order, may be quite different, or they may vanish.", "r²SCAN puts the filled 5f levels of uranium too high and the empty ones too low, so the real gap may be much wider than r²SCAN's.", "r²SCAN can choose the wrong magnetic order, or give one to a crystal that really has none."], "caution": "Some of these results are doubtful; see the notes after them.", "values": {"sites": {"Sr1": {"Vzz_1e21_V_per_m2": 4.46, "asymmetry": 0.69, "isotope": "87Sr", "quadrupole_coupling_size_MHz": 32.9, "highest_NQR_line_MHz": 5.27}, "Sr2": {"Vzz_1e21_V_per_m2": 3.5, "asymmetry": 0.59, "isotope": "87Sr", "quadrupole_coupling_size_MHz": 25.8, "highest_NQR_line_MHz": 4.18}, "Zn": {"Vzz_1e21_V_per_m2": 6.28, "asymmetry": 0.68, "Vzz_axis": "towards a neighbouring S", "isotope": "67Zn", "quadrupole_coupling_size_MHz": 18.5, "highest_NQR_line_MHz": 5.17}, "U": {"Vzz_1e21_V_per_m2": null}, "S1": {"Vzz_1e21_V_per_m2": 6.13, "asymmetry": 0.63, "isotope": "33S", "quadrupole_coupling_size_MHz": 10.3, "highest_NQR_line_MHz": 5.47}, "S2": {"Vzz_1e21_V_per_m2": -1.15, "asymmetry": 0.83, "isotope": "33S", "quadrupole_coupling_size_MHz": 1.93, "highest_NQR_line_MHz": 1.07}, "S3": {"Vzz_1e21_V_per_m2": 3.93, "asymmetry": 0.17, "isotope": "33S", "quadrupole_coupling_size_MHz": 6.6, "highest_NQR_line_MHz": 3.31}, "S4": {"Vzz_1e21_V_per_m2": 1.77, "asymmetry": 0.78, "isotope": "33S", "quadrupole_coupling_size_MHz": 2.97, "highest_NQR_line_MHz": 1.63}, "S5": {"Vzz_1e21_V_per_m2": 6.34, "asymmetry": 0.14, "isotope": "33S", "quadrupole_coupling_size_MHz": 10.6, "highest_NQR_line_MHz": 5.34}}}, "structure": {"cell": {"a": 4.042, "b": 17.347, "c": 12.416}, "sites": [["Sr", "4a", 0, 0.108, 0], ["Sr", "4a", 0, 0.1222, 0.3624], ["Zn", "4a", 0, 0.4459, 0.2488], ["U", "4a", 0, 0.2042, 0.664], ["S", "4a", 0, 0.0489, 0.6489], ["S", "4a", 0, 0.2911, 0.0173], ["S", "4a", 0, 0.3094, 0.3131], ["S", "4a", 0, 0.356, 0.6776], ["S", "4a", 0, 0.4976, 0.9119]], "relaxed_in": "r²SCAN", "starting_structure": "a calculated one from the Alexandria database"}, "ground_state": {"method": "r²SCAN", "program": "dft", "energy_above_hull_meV_per_atom": 28, "magnetic_order": "antiferromagnetic", "kind_of_order_is_decided_in_this_method": false}, "notes_on_the_results": {"notes": ["In 10²¹ V/m², Vzz comes out as +8.44 (asymmetry 0.29) at U. That isn't given as a value, since the f shell may be partly filled, and this calculation can't be relied on for which of its orbitals are filled.", "Where the asymmetry is near 1, Vzz's sign and axis say little.", "The remaining notes are on the crystal's structure and ground state.", "The magnetic order is undecided, since the lowest states are too close to rank with confidence."]}, "run_times": {"this_property": ["r²SCAN single point with electric field gradients (36 atoms, 60 k-points, spin-polarised): 5.3 min on 16 vCPUs (Intel Xeon)."]}}